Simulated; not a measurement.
{"formula": "Sr2CoRhO6", "space_group": "C2/m", "property": "orbital make-up of the electronic states", "method": {"name": "r²SCAN+U (U = 2.3 eV on Co), with Löwdin's projections of the states", "program": "our DFT code", "known_error": "In our tests on eleven compounds of Cr to Ni, VASP's U, which acts on other orbitals than our DFT code's, gave the d states 1 to 9 points more of the valence edge, in one made the lowest empty state another band's, and moved the d states' centre up by up to 0.4 eV and the anion's p down by up to 0.6 in the five where those were compared, while another choice of orbitals often changes a share by 10 to 60% of itself."}, "notes": ["Our DFT code projects the states on free atoms' orbitals, made orthogonal by Löwdin's method, and our own script averages over energy, so counts and shares are approximate.", "A shell's centre is the mean energy of the middle 80% of its filled states, over all its element's atoms, and its marks are the means around their 10% and 90% points. Its count includes its share of the bonds, so a formally empty shell has one too.", "What a shell has below the lowest energy that is counted, as in the 2s bands of N, O and F, is left out, so its count can be short.", "Energies are from the Fermi level, and states are counted down to −12 eV. A shell may have gaps between its marks, so its centre is a mean and needn't be a level. Weight in a distant band can pull a mark far out, and the centre too.", "The U lowers the filled states of the shell that it acts on and raises the empty ones, so these figures depend on its size.", "Densities of states are of both spins, and are converged to about 5%, except beside narrow peaks and in dips. Those at the Fermi level are averaged over about 0.1 eV, so beside a steep edge they take in its tail.", "The rest of the states lies in shells that aren't named, such as most elements' outer s, or in no orbital, as between the atoms. Most metals' empty p shells aren't projected on, so their neighbours' counts and shares take in part of that weight.", "The empty d shell of Sr is projected on for the shares, and not for the counts.", "The d shell of Sr is wide enough to take in part of the neighbours' states, so its weight at the Fermi level can be too high.", "The remaining notes are on the crystal's structure and ground state.", "r²SCAN+U can choose the wrong magnetic order, or give one to a crystal that really has none."], "caution": "The crystal's structure or ground state is in some doubt; see the notes after the results.", "values": {"filled_shells": {"Co 3d": {"electrons_per_atom": 6.8, "centre_eV": -5.19, "lower_mark_eV": -7.4, "upper_mark_eV": -1.6}, "Rh 4d": {"electrons_per_atom": 6.7, "centre_eV": -4.58, "lower_mark_eV": -6.7, "upper_mark_eV": -0.8}, "O 2p": {"electrons_per_atom": 5.1, "centre_eV": -3.04, "lower_mark_eV": -6.2, "upper_mark_eV": -1.0}}, "states_at_the_fermi_level_per_eV_per_atom": 0.23, "mean_states_per_eV_per_atom_in_ranges_from_the_fermi_level": {"−1.5 to 0 eV": 0.56, "−0.3 to 0 eV": 0.18, "0 to 0.3 eV": 0.27, "0 to 1.5 eV": 0.29}, "shares_at_the_fermi_level_percent": {"O 2p": 46, "Rh 4d": 42, "Co 3d": 6, "Sr 4d": 3, "the rest": 3}, "states_at_the_fermi_level_per_eV_per_atom_of_its_element": {"Sr 4d": 0.033, "Co 3d": 0.14, "Rh 4d": 0.96, "O 2p": 0.18}}, "structure": {"cell": {"a": 7.637, "b": 7.976, "c": 5.455, "beta": 134.11}, "sites": [["Sr", "4g", 0, 0.249, 0], ["Co", "2c", 0, 0, 0.5], ["Rh", "2d", 0, 0.5, 0.5], ["O", "4h", 0, 0.256, 0.5], ["O", "4i", 0.2112, 0, 0.4324], ["O", "4i", 0.2894, 0, 0.0105]], "relaxed_in": "r²SCAN+U (U = 2.3 eV on Co)", "starting_structure": "a calculated one from the Alexandria database"}, "ground_state": {"method": "r²SCAN+U", "program": "our DFT code", "energy_above_hull_meV_per_atom": 0, "magnetic_order": "ferromagnetic", "kind_of_order_is_decided_in_this_method": false}, "notes_on_the_results": {"notes": ["Within 1.5 eV of the Fermi level the density of states, per eV and atom and averaged over about 0.1 eV, is highest (0.99) at −0.95 eV. Within 1.5 eV of the Fermi level it is lowest (0.087) at the upper end of that range.", "The remaining notes are on the crystal's structure and ground state.", "The crystal's relaxation began in space group P-1 with 10 atoms in the primitive cell, and ended within 0.03 Å of the higher symmetry of space group C2/m.", "One structure of this formula that might lie lower, Sr₂CoRhO₆ (from our own calculations, space group P-1, with 40 atoms in its primitive cell), went uncalculated, so the energy above the hull may be too low.", "The electrons with a U may settle in several states, and this is the lowest that a search found in this cell.", "The crystal comes out as a metal with its U, which suits insulators: a U favours moments, and an order of charges or orbitals that would open a gap can be missed.", "The ground state leaves out spin–orbit coupling, which is strong on Rh, and can change or remove the moments, and with them the order and any gap."]}, "run_times": {"this_property": ["Our DFT code, r²SCAN+U single point with density of states, 2 runs (10 atoms, 576 k-points, 3,825-point k-mesh for the density of states, spin-polarised): 2.1 to 3.7 min each on 16 vCPUs (AMD EPYC).", "Of these, the runs added for the analysis of the shells (methods run: r²SCAN+U) used 59 vCPU-minutes.", "Of these, the runs added for the analysis of the Fermi level (methods run: r²SCAN+U) used 34 vCPU-minutes.", "A calculation may also rest on runs that weren't added for it."]}}